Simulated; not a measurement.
{"formula": "MnHf4(PO4)6", "space_group": "R-3", "property": "lattice thermal conductivity", "of": {"temperature_K": 300}, "method": {"name": "the phonons' Boltzmann equation with three-phonon, four-phonon and isotope scattering but none by spins, and wave-like tunnelling between branches, on forces from r²SCAN+U", "program": "The DFT code, phono3py 4.13 and FourPhonon 1.3, with our own scripts for the force constants", "known_error": "In our test of r²SCAN near 300 K on 7 crystals with such strongly damped phonons, it was typically a factor of 1.4 from the measured value, and mostly too low. None of those was a metal or a magnet, or held hydrogen."}, "notes": ["The crystal is taken as perfectly ordered, and any mixing of its elements on one kind of site, as in a solid solution, would usually lower the conductivity, and greatly if their masses differ widely.", "The conductivity is a mean over directions, for the perfect lattice as it is at 0 K, whether or not that survives to this temperature.", "The force constants were fitted to the forces in 48 randomly displaced supercells, with Born charges found by perturbation theory with PBEsol+U, on the crystal as relaxed in that, with a U of 3.9 eV on Mn.", "The forces are those of the ferromagnetic state that was calculated, at 0 K. Heat that the spins carry is left out, and so is their scattering of phonons. That scattering would lower the lattice's part, above all where the spins are disordered. In our test at 300 K, MnF₂, MnO and MnTe, and NiO and Fe₂O₃ with a U, came out at 0.7 to 1.4 times their measured conductivities, but Cr₂O₃ at 3.4 times.", "The strongest bonds set the cubic forces' share, which says little of a loosely held atom.", "The carriers' medians are weighted by the heat that each mode carries, and that of the free path needn't be the product of the other two. These medians follow whichever modes still carry the heat, so more scattering can raise them.", "Branches are counted from the lowest at each wavevector.", "The phonons' mesh has 225 wavevectors, and a listed mode's share of the heat is that of all its equivalent wavevectors together. The modes nearest Γ also stand for the longer waves that the mesh misses, so their shares, and those of the lowest frequencies, depend on the mesh. The four-phonon rates are sampled at random, so the lifetime and share of a mode that is scattered mostly that way can be far off.", "Tunnelling between branches is in the conductivity, and is left out of the shares of the heat and of the medians.", "An element's sites are numbered in the order in which the structure lists them.", "The heat capacity and the diffusivity too are the vibrations' alone.", "Wavevectors q are in the reciprocal axes of the conventional cell.", "The values leave out spin–orbit coupling.", "The remaining notes are on the crystal's structure and ground state.", "In our tests on oxides of divalent Mn or Ni, the gap in r²SCAN with a U was mostly too narrow, by up to 1.8 eV.", "r²SCAN+U can choose the wrong magnetic order, or give one to a crystal that really has none."], "caution": "Some of these results are doubtful; see the notes after them.", "structure": {"cell": {"a": 8.858, "c": 21.72}, "sites": [["Mn", "3a", 0, 0, 0], ["Hf", "6c", 0, 0, 0.1468], ["Hf", "6c", 0, 0, 0.3658], ["P", "18f", 0.0118, 0.295, 0.7462], ["O", "18f", 0.0157, 0.199, 0.8046], ["O", "18f", 0.0209, 0.2041, 0.4159], ["O", "18f", 0.0173, 0.1984, 0.6894], ["O", "18f", 0.0285, 0.8424, 0.9222]], "relaxed_in": "r²SCAN+U (U = 1.7 eV on Mn)", "starting_structure": "a guess, made by putting other elements into another crystal's structure, and relaxing or resizing it with learned potentials"}, "values": {"conductivity_W_per_m_K": 1.4, "conductivity_by_axis_W_per_m_K": {"a": 1.5, "b": 1.5, "c": 1.2}, "isotopically_pure_conductivity_W_per_m_K": 1.4, "conductivity_in_100_nm_grains_W_per_m_K": 1.2, "conductivity_by_axis_within_one_100_nm_grain_W_per_m_K": {"a": 1.3, "b": 1.3, "c": 1.0}, "frequency_below_which_heat_is_carried_in_100_nm_grains_cm-1": {"50%": 56, "90%": 176}, "percent_of_heat_by_the_lowest_three_branches_in_100_nm_grains": 63, "lattice_thermal_diffusivity_mm2_per_s": 0.71, "isochoric_heat_capacity_MJ_per_m3_K": 1.94, "heat_carriers": {"median_free_path_nm": 10, "median_speed_km_per_s": 2.6, "median_lifetime_ps": 3.7, "percent_of_heat_capacity_that_carries_half_the_heat": 0.56}, "frequency_below_which_heat_is_carried_cm-1": {"50%": 50, "90%": 145}, "percent_of_heat_by_frequency_cm-1": {"0 to 50": 51, "50 to 100": 28, "100 to 150": 12, "150 to 200": 2, "200 to 250": 2, "250 to 300": 1, "over 300": 4}, "percent_of_heat_by_branch": {"1": 21, "2": 34, "3": 15, "4": 3, "5": 1, "6": 0, "7 to 105": 26}, "modes_that_carry_the_most_heat": [{"branch": 2, "at": "q = (1/5, 0, 0)", "equivalent_wavevectors": 6, "frequency_cm-1": 30, "speed_km_per_s": 3.4, "lifetime_ps": 21, "percent_of_heat": 12.2}, {"branch": 2, "at": "q = (0, 1/5, 1/3)", "equivalent_wavevectors": 6, "frequency_cm-1": 31, "speed_km_per_s": 2.8, "lifetime_ps": 15, "percent_of_heat": 4.9}, {"branch": 2, "at": "q = (1/5, 0, 1/3)", "equivalent_wavevectors": 6, "frequency_cm-1": 35, "speed_km_per_s": 3.3, "lifetime_ps": 11, "percent_of_heat": 4.8}, {"branch": 3, "at": "q = (1/5, 0, 0)", "equivalent_wavevectors": 6, "frequency_cm-1": 56, "speed_km_per_s": 5.7, "lifetime_ps": 2.8, "percent_of_heat": 4.3}, {"branch": 1, "at": "q = (0, 1/5, 1/3)", "equivalent_wavevectors": 6, "frequency_cm-1": 30, "speed_km_per_s": 2.8, "lifetime_ps": 13, "percent_of_heat": 4.0}, {"branch": 1, "at": "q = (1/5, 0, 0)", "equivalent_wavevectors": 6, "frequency_cm-1": 26, "speed_km_per_s": 2.6, "lifetime_ps": 8.1, "percent_of_heat": 2.8}, {"branch": 1, "at": "q = (1/5, 0, 1/3)", "equivalent_wavevectors": 6, "frequency_cm-1": 32, "speed_km_per_s": 2.8, "lifetime_ps": 7.6, "percent_of_heat": 2.4}, {"branch": 2, "at": "q = (0, 0, 1/3)", "equivalent_wavevectors": 2, "frequency_cm-1": 17, "speed_km_per_s": 3.2, "lifetime_ps": 25, "percent_of_heat": 2.2}], "heat_capacity_weighted_anharmonic_linewidth_percent_of_frequency": 4.2, "cubic_forces_at_classical_thermal_displacements_percent_of_harmonic": 12, "four_phonon_percent_of_heat_carrying_phonons_scattering": 27, "tunnelling_percent_of_conductivity": 32}, "ground_state": {"method": "r²SCAN+U", "program": "dft", "energy_above_hull_meV_per_atom": 0, "magnetic_order": "ferromagnetic", "kind_of_order_is_decided_in_this_method": false}, "notes_on_the_results": {"notes": ["The conductivity would be 35% higher without four-phonon scattering, and unchanged in the relaxation-time approximation.", "Our own correction for the longest sound waves, which phono3py's mesh samples poorly, gives 12% of the conductivity.", "The grains' walls are taken to scatter every phonon. The conductivity in grains includes 0.44 W/(m K) of tunnelling, which was calculated again with the walls' scattering added to the modes' widths. The values by axis within one grain include tunnelling.", "Tunnelling isn't calculated again for the mean values without four-phonon scattering and with one isotope of each element, but is held at 0.44 W/(m K).", "By the fitted force constants, the lowest optical mode at Γ is 73 cm⁻¹, with 59% of its kinetic energy on O (28% on O3 and 19% on O1) and 40% on Hf (24% on Hf2 and 16% on Hf1); and the lowest mode of the waves that double the cell, at q = (1/2, 0, 1/2), is 44 cm⁻¹, with 43% of its kinetic energy on Hf (32% on Hf2 and 10% on Hf1), 41% on O (13% on O1 and 10% on O3) and 13% on P. A mode can be low because its atoms are heavy, so these shares needn't show which atom is held most loosely.", "At 300 K its phonons are strongly damped. Heat then also shifts their frequencies, which is left out, and can change the value by a third or more.", "A separate calculation of its harmonic spectrum, by frozen waves, found no imaginary mode at its own wavevectors.", "The remaining notes are on the crystal's structure and ground state.", "The magnetic order is undecided, since the lowest states are too close to rank with confidence. The spins lie 8.9 Å or more apart and hardly couple, so they would be paramagnetic at all but the lowest temperatures.", "The gap depends on the order: in r²SCAN+U and on the same k-points, another state, with opposed spins and no net moment, has a gap that is 0.05 eV wider."]}, "run_times": {"this_property": ["Drawing of randomly displaced supercells: 5 s on 4 vCPUs (Intel Xeon).", "r²SCAN+U single point, 52 runs (spin-polarised): from 17 s (105 atoms, 2 k-points) to 2.4 min (175 atoms, 4 k-points) on 16 vCPUs, summing to 39 min.", "PBEsol+U single point (35 atoms, 3×3×3 k-mesh, spin-polarised): 24 s on 4 vCPUs (Intel Xeon).", "PBEsol+U single point (35 atoms, 98 k-points, spin-polarised): 13 s on 16 vCPUs (AMD EPYC).", "PBEsol+U relaxation (35 atoms, 3×3×3 k-mesh, spin-polarised, 6 steps): 15 s on 16 vCPUs (AMD EPYC).", "PBEsol+U single point with band energies, 3 runs (35 atoms, 98 k-points, spin-polarised): from 20 s (bands at 7 k-points) to 33 s (bands at 44 k-points) on 16 vCPUs, summing to 78 s.", "PBEsol+U DFPT permittivity and Born charges with their ground state (35 atoms, 3×3×3 k-mesh, further k-points of its own for the field's response, spin-polarised): 43 s on 16 vCPUs (AMD EPYC).", "phono3py and FourPhonon, phonon Boltzmann transport with three-phonon scattering and randomly sampled four-phonon processes, after a fit of force constants to given forces (35 atoms, 225 three-phonon q-points): 10 min on 16 vCPUs (Intel Xeon).", "Together these used 14 vCPU-hours."]}}